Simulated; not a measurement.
{"formula": "AgIn2SbTe2", "space_group": "Cmc2_1", "property": "point defect", "of": {"defect": "In on Ag's site"}, "method": {"name": "r²SCAN+rVV10 supercell at one k-point, searched from several starting structures in PBEsol, corrected for its size, and set against HSE06's band edges", "program": "VASP 6.6.1, with our DFT code for the band edges and the permittivity, and pydefect 0.10.1 for the correction"}, "notes": ["The remaining notes are on the crystal's structure and ground state.", "r²SCAN+rVV10 puts Cu's and Ag's filled d levels too high, so such a compound's gap is typically 0.6 to 1.1 eV too narrow, and can close."], "caution": "Some of these results are doubtful; see the notes after them.", "values": {"stable_charges": null, "transition_levels": null, "formation_energy_with_fermi_level_at_valence_band_top_eV": null, "formation_energy_with_fermi_level_in_mid_gap_eV": null}, "structure": {"cell": {"a": 13.727, "b": 7.895, "c": 7.571}, "sites": [["Ag", "4a", 0, 0.1789, 0], ["In", "8b", 0.154, 0.3202, 0.4859], ["Sb", "4a", 0, 0.1376, 0.3532], ["Te", "8b", 0.168, 0.3369, 0.8666]], "relaxed_in": "r²SCAN+rVV10", "starting_structure": "a calculated one from the Alexandria database"}, "ground_state": {"method": "r²SCAN+rVV10", "program": "our DFT code", "energy_above_hull_meV_per_atom": 85, "magnetic_order": "none"}, "notes_on_the_results": {"notes": ["Charges from +2 to −2 were calculated, in a supercell of 48 atoms whose images lie 10.9 Å apart. There, at one mean-value k-point, away from Γ, VASP relaxed 20 defect structures with PBEsol, and then, with r²SCAN+rVV10, the best at each charge that the defect held. A relaxation stops, often at its first step in the second functional, once it is predicted to gain under 4 meV more in the first or 8 meV in the second, and that gain is counted. One that runs out of steps may have up to 50 meV left. The size correction (after Kumagai and Oba) uses a static permittivity of 13.1 to 16.0 by axis, from our DFT code's perturbation theory with r²SCAN. That functional gives this crystal a direct gap of only 0.37 eV, so the permittivity is a rough one, from a coarse k-mesh that avoids the points of high symmetry.", "The band edges are HSE06's, by our DFT code, 0.5 eV apart. Aligned by the mean electrostatic potential, HSE06's valence-band top lies 0.17 eV below r²SCAN+rVV10's, and its conduction-band bottom 0.07 eV above r²SCAN+rVV10's, whose gap is 0.23 eV with the supercell's settings. These values leave out spin–orbit coupling, which narrows the ground state's gap by 0.08 eV. Unless it is said below, a deep level stays put while those edges move, so its depth changes by that edge's shift.", "The defect's levels aren't settled, since at a charge of −2 the whole cell rearranged. Started from the same rearrangement, the perfect supercell gains nothing that matters in PBEsol, so the rearrangement is the defect's own, and reaches too far for this cell.", "The study goes on without counting those runs of the defect, so none of the numbers below is settled. That leaves no calculated state at a charge of −2, though one there may be stable. It may lie far lower, so any formation energy below may be far too high, and any charge beyond those that were calculated is a guess. As the Fermi level rises through the gap, the defect's charge goes from +2 to +1, then 0. (+2/+1) is shallow: no deeper state of its electron was found, and a hydrogen-like model with a calculated band mass of 0.098 free-electron masses binds it by roughly 0.026 eV. (+1/0) is shallow: no deeper state of its electron was found, and a hydrogen-like model with a calculated band mass of 0.098 free-electron masses binds it by under 0.01 eV.", "At a charge of +2, it has 2 Sb at 2.80 Å and 2 Te at 2.92 Å, where Ag had 2 Sb at 2.69 to 2.73 Å and 2 Te at 2.81 Å.", "Formation energy, not settled: 0.36 eV with the Fermi level in mid-gap (−0.11 eV at the valence-band top and 0.80 eV at the conduction-band bottom), under the conditions of growth that favour the defect most, with chemical potentials, counted from the elements at 0 K, of −0.40 eV for In and 0.00 eV for Ag, in equilibrium with elemental Ag, elemental Sb and solid InSb from the Materials Project. Under the conditions that favour it least, it costs 0.05 eV more. Where the energy is below zero, the defect would form until it had moved the Fermi level. These energies put the crystal 85 meV per atom above its competing phases of other formulas, so it is taken as level with them, which narrows the chemical potentials' range or fixes them.", "At a charge of −2 at least one starting structure didn't settle, or rearranged the whole cell, and is left out.", "These further numbers aren't settled. A state at a charge of −2 isn't counted, since the whole cell rearranged. If it is counted, then by r²SCAN+rVV10's own states, at +2, +1, 0, −1 and −2, the uncounted state at a charge of −2 misses being stable by 0.48 eV.", "With so narrow a gap in r²SCAN the bands are far from parabolic, so the band mass is rough, and so is a shallow level's depth. Only the nearest neighbours are listed, so longer bonds may be left out."], "on_the_method": {"known_error": "This sort of defect wasn't checked systematically, but donors' levels deeper than 0.1 eV were 0.4 eV from measured ones on average, and anion vacancies' 0.6 eV; formation energies were 0.5 eV off for Schottky and Frenkel pairs, nearly all in halides, and a like calculation of neutral oxygen vacancies was 0.8 eV off."}}, "run_times": {"this_property": ["Our DFT code, r²SCAN single point, 2 runs (12 atoms): 17 s (3×3×3 k-mesh) and 32 s (96 k-points) on 4 vCPUs (AMD EPYC).", "Our DFT code, r²SCAN single point with band energies (12 atoms, 72 k-points, bands at 76 k-points): 24 s on 16 vCPUs (AMD EPYC).", "Our DFT code, r²SCAN single point with band energies, 5 runs (12 atoms, 72 k-points): from 34 s (bands at 7 k-points) to 37 s (bands at 10 k-points) on 4 vCPUs (AMD EPYC), summing to 2.9 min.", "Our DFT code, HSE06 single point with band energies, 2 runs (12 atoms, 36 k-points): 3.8 min (bands at 4 k-points) and 5.8 min (bands at 3 k-points) on 16 vCPUs (Intel Xeon).", "Our DFT code, HSE06 single point (12 atoms, 36 k-points): 4.2 min on 16 vCPUs (Intel Xeon).", "Our DFT code, r²SCAN single point with band energies (12 atoms, 60 k-points, bands at 4 k-points): 22 s on 4 vCPUs (Intel Xeon).", "Our DFT code, r²SCAN DFPT permittivity and Born charges with their ground state (12 atoms, 3×3×3 k-mesh): 3.1 min on 16 vCPUs (AMD EPYC).", "Our DFT code, r²SCAN DFPT Γ-point phonons with their ground state (12 atoms, 3×3×3 k-mesh): 54 min on 16 vCPUs (Intel Xeon).", "pydefect, finite-size charge corrections, 18 runs: 2 to 3 s each on 4 vCPUs (Intel Xeon), summing to 40 s.", "Its runs, timed or not, include those on the perfect crystal, and any on an element, but not those behind its hull of competing phases."]}}